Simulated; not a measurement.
{"formula": "Rb3Tl3HgCl8", "space_group": "R-3m", "property": "spin–orbit splittings at the band edges", "method": {"name": "r²SCAN with spin–orbit coupling", "program": "dft", "known_error": "In our tests on 11 semiconductors with no atom heavier than tellurium, r²SCAN's split-off energies were typically 5% under the measured ones (in Carrier and Wei, arXiv:cond-mat/0403409), while its gaps are usually too narrow, and its spin splittings have had only one test against measurement (Sakano et al., arXiv:1205.3005)."}, "notes": ["The bands, and so the gap, were made self-consistent with spin–orbit coupling, with no atom moved.", "The crystal has an inversion, which with time reversal keeps every level twofold, so no band's spins are split.", "Coordinates of k are in the reciprocal axes of the conventional cell.", "The remaining notes are on the crystal's structure and ground state.", "Without spin–orbit coupling, the gap in r²SCAN+rVV10 of a halide of Tl or Pb is typically about 10% too narrow."], "values": {"r²SCAN_gap_without_the_coupling_eV": 3.11, "r²SCAN_gap_with_the_coupling_eV": 3.1, "valence_top_at": "zone-boundary point k = (0, 0, 1.5)", "conduction_bottom_at": "Γ", "valence_spin_splitting_meV": 0, "valence_spin_splitting_coefficient_α_eV_Å": 0, "conduction_spin_splitting_meV": 0, "conduction_spin_splitting_coefficient_α_eV_Å": 0}, "structure": {"cell": {"a": 9.086, "c": 21.875}, "sites": [["Rb", "9d", 0.5, 0, 0.5], ["Tl", "9e", 0.5, 0, 0], ["Hg", "3b", 0, 0, 0.5], ["Cl", "6c", 0, 0, 0.2513], ["Cl", "18h", 0.1404, 0.8596, 0.572]], "relaxed_in": "r²SCAN+rVV10", "starting_structure": "a calculated one from the Alexandria database"}, "ground_state": {"method": "r²SCAN+rVV10", "program": "dft", "energy_above_hull_meV_per_atom": 54, "magnetic_order": "none"}, "notes_on_the_results": {"notes": ["Without the coupling, the valence edge at the zone-boundary point k = (0, 0, 1.5) has three levels within 41 meV. With it, the second pair of levels there lies 9.0 meV lower than the first, and the third 46 meV lower. The closest fit to one threefold level has a split-off energy of 12 meV. That doesn't count as a value, since unrelated levels can fit so small an energy by chance.", "Without the coupling, the conduction edge isn't a threefold level that lies clear of the other bands, so it gets no split-off energy."]}, "run_times": {"this_property": ["r²SCAN single point, 2 runs (15 atoms): 5 s (3×3×3 k-mesh) and 7 s (80 k-points) on 4 vCPUs (AMD EPYC).", "r²SCAN single point with band energies (15 atoms, 3×3×3 k-mesh, bands at 35 k-points): 5 s on 16 vCPUs (AMD EPYC).", "r²SCAN single point with band energies (15 atoms, 3×3×3 k-mesh, bands at 14 k-points): 7 s on 4 vCPUs (AMD EPYC).", "r²SCAN+SOC single point with band energies (15 atoms, 3×3×3 k-mesh, with a search for the band edges over many further k-points): 11 s on 16 vCPUs (Intel Xeon).", "Together these used 5.5 vCPU-minutes."]}}